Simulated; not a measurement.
{"formula": "Mg2CdZnO4", "space_group": "I-42m", "property": "point defect", "of": {"defect": "Li on Cd's site"}, "method": {"name": "r²SCAN supercell at one k-point, searched from several starting structures in PBEsol, relaxed in VASP, given its energies by single points in our DFT code, corrected for its size, and set against HSE06's band edges", "program": "VASP 6.6.1 for the supercells' structures, with our DFT code for their energies, our DFT code for the band edges and the permittivity, and pydefect 0.10.1 for the correction", "known_error": "Twenty-four acceptors' levels were 0.26 eV from measured ones on average, and mostly too deep, and localised holes were up to 0.8 eV too deep; formation energies were 0.5 eV off for Schottky and Frenkel pairs, nearly all in halides, and a like calculation of neutral oxygen vacancies was 0.8 eV off. All those tests but the oxygen vacancies' had VASP's energies for the supercells, and not our DFT code's. The cells weren't relaxed again in our DFT code, which would usually change the energies only slightly. A capture's relaxation and emission peak are more sensitive to that."}, "notes": ["Charges from +1 to −1 were calculated, in a supercell of 80 atoms whose images lie 10.4 Å apart. There, at one mean-value k-point, away from Γ, VASP relaxed ten defect structures with PBEsol, and then, with r²SCAN, the best at each charge that the defect held. A relaxation stops, often at its first step in the second functional, once it is predicted to gain under 4 meV more in the first or 8 meV in the second, and that gain is counted. One that runs out of steps may have up to 50 meV left. The size correction (after Kumagai and Oba) uses a static permittivity of 7.2 to 7.5 by axis.", "The remaining notes are on the crystal's structure and ground state.", "The gap of an oxide of Zn, Cd, In or tetravalent Sn in r²SCAN is often half the real one."], "caution": "Some of these results are doubtful; see the notes after them.", "values": {"host_band_gap_eV": 2.99, "stable_charges": [0, -1], "further_charges_may_be_stable": true, "transition_levels": [{"charges": "0/-1", "above_valence_band_eV": 1.17, "below_conduction_band_eV": 1.82, "kind": "hole localised at the defect"}], "formation_energy_with_fermi_level_at_valence_band_top_eV": {"+1": null, "0": 1.5, "-1": 2.67}, "formation_energy_with_fermi_level_in_mid_gap_eV": 1.17, "growth_for_these_energies": {"favours_the_defect": "most", "chemical_potentials_from_elements_at_0_K_eV": {"Li": -2.47, "Cd": -1.41}, "in_equilibrium_with": ["the phases into which the crystal would decompose, in its place", "O₂ gas at 1000 K and 1 bar", "solid CdO from the Materials Project", "solid ZnO from the Materials Project", "solid Li₁₀Zn₄O₉ from the Materials Project"]}, "unpaired_electrons": {"0": 1, "-1": 0}, "capture_of_a_carrier": {"charge_before": 0, "captures": "electron", "zero_phonon_line_eV": 1.82, "relaxation_energy_eV": 0.85, "mean_phonon_energy_meV": 52, "huang_rhys_factor": 16.2, "classical_barrier_to_nonradiative_capture_eV": 0.28, "emission_peak_if_radiative_eV": 0.97, "emission_width_at_300_K_eV": 0.57}}, "structure": {"cell": {"a": 4.707, "c": 9.241}, "sites": [["Mg", "4d", 0, 0.5, 0.25], ["Cd", "2a", 0, 0, 0], ["Zn", "2b", 0, 0, 0.5], ["O", "8i", 0.2304, 0.2304, 0.3649]], "relaxed_in": "r²SCAN", "starting_structure": "a calculated one from the Alexandria database"}, "ground_state": {"method": "r²SCAN", "program": "our DFT code", "energy_above_hull_meV_per_atom": 99, "magnetic_order": "none"}, "notes_on_the_results": {"notes": ["Aligned by the mean electrostatic potential, HSE06's valence-band top lies 0.83 eV below r²SCAN's, and its conduction-band bottom 0.26 eV above r²SCAN's, whose gap is 1.90 eV with the supercell's settings. Unless it is said below, a deep level stays put while those edges move, so its depth changes by that edge's shift.", "The formation energies and levels are from single points in our DFT code with r²SCAN, at the same k-point, on the structures that VASP relaxed: the perfect cell's and the defect's at charges of +1, 0 and −1, and also as the trapped hole distorts it. The elements' energies are our DFT code's too, as the chemical potentials are. The structures, the spins, the orbitals that decide which states count and the relaxation that follows a capture are VASP's. So are r²SCAN's own gap and band edges above.", "At the level (0/−1) the hole is localised on a single O (one with 1 Li, 2 Mg and 1 Zn neighbours). Its energy is taken from the orbital that it empties, in the distorted cell with that orbital filled, since r²SCAN would spread it out, and moves with the valence-band top from r²SCAN to HSE06. It isn't known whether the defect can turn positive, since no starting structure put a second hole into the first one's distortion.", "At a charge of −1, it has 4 O at 2.05 Å, where Cd had 4 O at 2.19 Å. At a charge of 0 the defect has the localised hole. 70% of its orbital is on one O, with 9% on one Zn and 9% on another O nearby. The first O's bond to Zn, of 1.94 Å, lengthens by 0.03 Å, its 2 bonds to Mg, of 1.95 Å, lengthen by 0.07 Å, and its bond to Li, of 2.06 Å, lengthens by 0.56 Å. The O moves 0.29 Å relative to those neighbours.", "At a charge of +1 it or the atoms near it can rearrange, but the best such structure that was found didn't come out stable: it has 4 O at 1.94 to 2.27 Å, where Cd had 4 O at 2.19 Å, and one O atom has moved 1.1 Å off its site, and two O have formed a bond of 1.55 Å.", "These energies put the crystal 99 meV per atom above its competing phases of other formulas, so it is taken as level with them, which narrows the chemical potentials' range or fixes them.", "At a charge of 0 the defect can capture an electron from the conduction-band bottom, which frees 1.82 eV. The atoms then move, by 2.2 amu^½ Å in mass-weighted distance, and give 0.85 eV to phonons, so the emission peaks at 0.97 eV. Of that relaxation, 0.24 eV is the correction for the cell's size, mostly for the ions' polarisation beyond it. The motion and its forces are only those within the cell. By the forces that set off that motion, the phonons' mean energy is 52 meV, and so the Huang–Rhys factor is 16. That makes the band 0.50 eV wide at half its height in the cold, and 0.57 eV at 300 K. The two states' parabolas cross 0.28 eV up, which is the classical barrier to capture without light. Any error in HSE06's gap passes into these energies. Stiff modes rule the phonons' mean energy, so the Huang–Rhys factor is a lower bound. In our tests in GaN, this method's emission peaks were 0.15 to 0.9 eV too low.", "Whether the perfect crystal traps a hole as deeply isn't known.", "O₂ is taken as no richer than at 1000 K and 1 bar, and all else is at 0 K. With the Fermi level less than 0.32 eV below the conduction-band bottom its energy is below zero, so it would form until it had pushed the Fermi level back. No growth is in equilibrium with so unstable a crystal. Its own atoms' chemical potentials are on average 0.10 eV higher than those that are used, and one element's may be many times that, which would shift the formation energies, but not the levels.", "Only the nearest neighbours are listed, so longer bonds may be left out. HSE06 often makes so wide a gap too narrow, by a few tenths of an eV or, in the widest, by over 2 eV, so levels may lie further from one edge or both than is given, and one just inside the true gap may be missed. The edges' error also passes into the formation energies of charged states, and of those with a shallow or localised carrier.", "With two or more holes, this defect may have a lower structure than the search found, since two O atoms can then bond, and not every pair was tried. So the values that this is likeliest to change aren't given, and the others are for the structures that were found."]}, "run_times": {"this_property": ["Our DFT code, r²SCAN single point, 6 runs: from 4 s (8 atoms, 5×5×5 k-mesh) to 2.2 min (80 atoms, 1 k-point, spin-polarised) on 4 vCPUs, summing to 5.8 min.", "Our DFT code, HSE06 single point with band energies (8 atoms, 5×5×5 k-mesh, bands at 1 k-point): 26 s on 16 vCPUs (Intel Xeon).", "Our DFT code, r²SCAN single point with band energies (8 atoms, 6×6×6 k-mesh, bands at 4 k-points): 7 s on 4 vCPUs (Intel Xeon).", "Our DFT code, r²SCAN DFPT Γ-point phonons, permittivity and Born charges with their ground state (8 atoms, 128 k-points, further k-points of its own for the field's response): 39 s on 4 vCPUs (AMD EPYC).", "pydefect, finite-size charge corrections, 13 runs: 2 to 3 s each on 4 vCPUs, summing to 28 s.", "Our DFT code, r²SCAN single point with band energies (8 atoms, 6×6×6 k-mesh, bands at 20 k-points): 16 s on 4 vCPUs (Intel Xeon).", "Its runs, timed or not, include those on the perfect crystal, and any on an element, but not those behind its hull of competing phases."]}}